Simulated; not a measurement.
{"formula": "Rb3Tl2AgBr6", "space_group": "C2/m", "property": "electric field gradients and quadrupole couplings", "method": {"name": "r²SCAN+rVV10", "program": "dft", "known_error": "In our tests on 74 crystals, 83 quadrupole couplings of various elements lay typically 10% from the measured ones, and within 25% four times in five, though small ones can be far off."}, "notes": ["The gradients are for atoms at rest. Vzz is the tensor's principal value of largest size. A coupling is the size of eQVzz/h, for the isotope's tabulated quadrupole moment Q (Stone, IAEA, INDC(NDS)-0833, 2021). A site's number counts its element's sites in the structure's order.", "Spin–orbit coupling is left out, which can move the gradients at and beside Tl. In our tests it moved some heavy elements' by next to nothing, and Bi's in Bi₂Se₃ by over half.", "We haven't compared a gradient at Tl with measurement, so the known error doesn't cover it.", "The remaining notes are on the crystal's structure and ground state.", "r²SCAN+rVV10 puts Cu's and Ag's filled d levels too high, so such a compound's gap is typically 1 to 2 eV too narrow, and can close.", "With spin–orbit coupling a gap in r²SCAN+rVV10 is usually too narrow, so it needn't be nearer the real one than the gap without."], "structure": {"cell": {"a": 8.141, "b": 14.033, "c": 7.897, "beta": 110.19}, "sites": [["Rb", "2a", 0, 0, 0], ["Rb", "4g", 0, 0.3239, 0], ["Tl", "4h", 0, 0.163, 0.5], ["Ag", "2d", 0, 0.5, 0.5], ["Br", "4i", 0.2729, 0, 0.7326], ["Br", "8j", 0.2252, 0.3473, 0.7217]], "relaxed_in": "r²SCAN+rVV10", "starting_structure": "a calculated one from the Alexandria database"}, "values": {"sites": {"Rb1": {"Vzz_1e21_V_per_m2": -3.6, "asymmetry": 0.52, "isotope": "87Rb", "quadrupole_coupling_size_MHz": 11.6, "highest_NQR_line_MHz": 6.07}, "Rb2": {"Vzz_1e21_V_per_m2": -1.89, "asymmetry": 0.49, "isotope": "87Rb", "quadrupole_coupling_size_MHz": 6.1, "highest_NQR_line_MHz": 3.17}, "Tl": {"Vzz_1e21_V_per_m2": 4.3, "asymmetry": 0.09}, "Ag": {"Vzz_1e21_V_per_m2": 0.87, "asymmetry": 0.75}, "Br1": {"Vzz_1e21_V_per_m2": 4.54, "asymmetry": 0.31, "Vzz_axis": "at 12° to its shortest bond (to Ag)", "isotope": "79Br", "quadrupole_coupling_size_MHz": 33.9, "highest_NQR_line_MHz": 17.2}, "Br2": {"Vzz_1e21_V_per_m2": 5.4, "asymmetry": 0.22, "Vzz_axis": "towards a neighbouring Ag", "isotope": "79Br", "quadrupole_coupling_size_MHz": 40.3, "highest_NQR_line_MHz": 20.3}}}, "ground_state": {"method": "r²SCAN+rVV10", "program": "dft", "energy_above_hull_meV_per_atom": 54, "magnetic_order": "none"}, "notes_on_the_results": {"notes": ["By Löwdin's projections, Br1's p orbital along the axis of Vzz holds 1.87 electrons, and the two across it 1.86 each on average; Br2's p orbital along the axis of Vzz holds 1.87 electrons, and the two across it 1.87 each on average. These counts move charge from anions to cations, so they compare only between sites with like neighbours, and to about 0.03 electron. In our tests an imbalance of under 0.2 electron followed the gradient poorly."]}, "run_times": {"this_property": ["r²SCAN+rVV10 single point with electric field gradients (12 atoms, 96 k-points): 15 s on 16 vCPUs (Intel Xeon).", "r²SCAN+rVV10 single point (12 atoms, 96 k-points): 14 s on 16 vCPUs (Intel Xeon).", "Together these used 7.7 vCPU-minutes."]}}